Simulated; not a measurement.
{"formula": "NaNH2", "space_group": "Fddd", "property": "effective masses", "method": {"name": "r²SCAN without spin–orbit coupling or phonons, as the bare bands' conductivity masses, averaged over each edge's carriers at 300 K", "program": "The DFT code and BoltzTraP2 26.3.1", "known_error": "In our tests against HSE06 with spin–orbit coupling, r²SCAN's mean masses were 8% off for the electrons of 12 semiconductors and 13% off for the holes of nine, which were mostly too light."}, "notes": ["A carrier's mass is the harmonic mean over directions.", "The distance to the next band is the least at one k-point, among the states within 0.1 eV of the edge.", "Coordinates of k are in the reciprocal axes of the conventional cell.", "The remaining notes are on the crystal's structure and ground state.", "The gap in r²SCAN is typically 20 to 30% too narrow, by our tests."], "structure": {"origin_choice": 2, "cell": {"a": 7.846, "b": 9.015, "c": 10.182}, "sites": [["Na", "16g", 0.125, 0.125, 0.2721], ["N", "16e", 0.3661, 0.125, 0.125], ["H", "32h", 0.051, 0.3399, 0.8039]], "relaxed_in": "r²SCAN", "starting_structure": "a measured one, of the deuterated compound, from the Crystallography Open Database"}, "values": {"electron_mass_mₑ": 0.47, "electron_masses_by_direction_mₑ": {"along b": 0.39, "along a": 0.5, "along c": 0.54}, "electron_density_of_states_mass_mₑ": 0.47, "effective_density_of_conduction_states_at_300_K_per_cm3": 8e+18, "conduction_bottom_at": "Γ", "distance_to_the_next_conduction_band_eV": 3.15, "hole_mass_mₑ": 2.5, "hole_masses_by_direction_mₑ": {"along b": 1.1, "along c": 4.2, "along a": 12}, "hole_density_of_states_mass_mₑ": 5.6, "effective_density_of_valence_states_at_300_K_per_cm3": 3.3e+20, "valence_top_at": "near k = (0.4, 0, 0)", "distance_to_the_next_valence_band_eV": 0.08}, "ground_state": {"method": "r²SCAN", "program": "dft", "energy_above_hull_meV_per_atom": 0, "magnetic_order": "none"}, "run_times": {"this_property": ["r²SCAN single point with band energies, 3 runs (16 atoms, 4×4×4 k-mesh): from 3 s (bands at 1 k-point) to 5 s (bands at 35 k-points) on 4 vCPUs (AMD EPYC), summing to 13 s.", "r²SCAN single point with band energies, 4 runs (16 atoms, 4×4×4 k-mesh): from 5 s (bands at 320 k-points) to 12 s (bands at 284 k-points) on 16 vCPUs (AMD EPYC), summing to 32 s.", "BoltzTraP2, band interpolation and Boltzmann transport (16 atoms, 3 bands, 594 irreducible k-points): 21 s on 4 vCPUs (AMD EPYC).", "Together these used 11 vCPU-minutes."]}}